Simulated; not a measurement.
{"formula": "Mo2MnGaN", "space_group": "P4/mmm", "property": "plasma frequency and Fermi velocity", "method": {"name": "r²SCAN", "program": "The DFT code and BoltzTraP2 26.3.1", "known_error": "In our tests on 28 metals, its plasma frequencies missed the measured ones by 13% in the median and were mostly too high, most of all in the magnets Fe and FeSn, at 1.7 and 2.6 times the measured."}, "notes": ["BoltzTraP2 interpolated the bands from 273 irreducible k-points. The sums over the Fermi surface are at 300 K, without spin–orbit coupling. The plasma frequency is Drude's, unscreened. All electrons are taken to have one mean free path λ, which isn't calculated. Correlations that make electrons heavier are left out.", "These are the figures of the magnetic order that is given, and can change much with that order.", "The remaining notes are on the crystal's structure and ground state.", "r²SCAN can give a metal moments that are too large, or that the real one lacks, and can choose the wrong order."], "structure": {"cell": {"a": 4.133, "c": 3.823}, "sites": [["Mo", "2e", 0, 0.5, 0.5], ["Mn", "1a", 0, 0, 0], ["Ga", "1c", 0.5, 0.5, 0], ["N", "1b", 0, 0, 0.5]], "relaxed_in": "r²SCAN", "starting_structure": "a calculated one from the Alexandria database"}, "values": {"plasma_frequency_eV": 4.53, "rms_fermi_velocity_1e5_m_per_s": 4.51, "resistivity_times_mean_free_path_1e-16_ohm_m2": 11.5, "lowest_plasma_frequency_eV": 3.8, "highest_plasma_frequency_eV": 4.85, "resistivity_times_mean_free_path_along_best_axis_1e-16_ohm_m2": 10.6, "resistivity_times_mean_free_path_along_worst_axis_1e-16_ohm_m2": 14.1, "spin_polarisation_of_current_percent": -12}, "ground_state": {"method": "r²SCAN", "program": "dft", "energy_above_hull_meV_per_atom": 128, "magnetic_order": "ferromagnetic"}, "notes_on_the_results": {"notes": ["The plasma frequency is 4.85 eV in the ab plane and 3.80 along c, with a root mean square of 4.53.", "The resistivity times λ is 10.6 × 10⁻¹⁶ Ω m² in the ab plane and 14.1 along c, with a harmonic mean of 11.5.", "The mean plasma frequency is 3.01 eV for the majority spin and 3.38 eV for the minority spin, which add in squares. In these sums the two spins have 0.20 and 0.30 states per eV and atom, with root-mean-square velocities of 4.72 and 4.36 × 10⁵ m/s. With one relaxation time, the current's spin polarisation is 12%, in favour of the minority spin."]}, "run_times": {"this_property": ["r²SCAN single point with band energies (5 atoms, 1,296 k-points, bands at 115 k-points, spin-polarised): 18 s on 4 vCPUs (AMD EPYC).", "r²SCAN single point with band energies, 2 runs (5 atoms, 1,296 k-points, spin-polarised): 9 s (bands at 273 k-points) and 11 s (bands at 320 k-points) on 16 vCPUs (AMD EPYC).", "BoltzTraP2, band interpolation and Boltzmann transport, 2 runs (5 atoms, 10 bands): 11 s (115 irreducible k-points) and 13 s (273 irreducible k-points) on 4 vCPUs (AMD EPYC).", "Together these used 8.1 vCPU-minutes."]}}